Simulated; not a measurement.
{"formula": "TlCeAlSe4", "space_group": "P2_1/m", "property": "orbital make-up of the electronic states", "method": {"name": "r²SCAN+rVV10, with Löwdin's projections of the states", "program": "our DFT code", "known_error": "In our tests on 61 crystals, our DFT code and VASP agreed within 0.05 eV on a centre and 1 point on a share nine times in ten, but another choice of orbitals often changes a share by 10 to 60% of itself, and typically moves a centre by 0.1 eV, or by 0.3 for an early metal's d and 0.7 for a metal's p."}, "notes": ["Our DFT code projects the states on free atoms' orbitals, made orthogonal by Löwdin's method, and our own script averages over energy, so counts and shares are approximate.", "A shell's centre is the mean energy of the middle 80% of its filled states, over all its element's atoms, and its marks are the means around their 10% and 90% points. Its count includes its share of the bonds, so a formally empty shell has one too.", "Energies are from the valence-band top, and states are counted down to −12 eV, or −17 for Tl 6s, Tl 6p, Ce 5d, Al 3p and Se 4p. A shell may have gaps between its marks, so its centre is a mean and needn't be a level. Weight in a distant band can pull a mark far out, and the centre too.", "The shares of the highest filled and the lowest empty state are means over any states that are degenerate with them. Those within 0.3 eV can differ, since a flatter band nearby can outweigh that state.", "The rest of the states lies in shells that aren't named, such as most elements' outer s, or in no orbital, as between the atoms. Most metals' empty p shells aren't projected on, so their neighbours' counts and shares take in part of that weight.", "The d shell of Ce is wide enough to take in part of the neighbours' states, so its weight in the filled states can be too high.", "These states are calculated without spin–orbit coupling, which would split Ce 4f, Se 4p and Tl 6p, and could mix or swap the make-up of the band edges.", "The remaining notes are on the crystal's structure and ground state.", "r²SCAN leaves the 4f electron of trivalent Ce at the Fermi level, which can make an insulator a metal. A partly filled 4f shell has several states in r²SCAN, and a calculation can end in one that is up to 0.1 eV per atom above the lowest.", "The ground state's two gaps alone don't show whether spin–orbit coupling has inverted the bands."], "caution": "The crystal's structure or ground state is in some doubt; see the notes after the results.", "structure": {"cell": {"a": 6.76, "b": 6.745, "c": 8.899, "beta": 108.73}, "sites": [["Tl", "2e", 0.2507, 0.25, 0.4421], ["Ce", "2e", 0.2648, 0.25, 0.9428], ["Al", "2e", 0.7241, 0.25, 0.819], ["Se", "2e", 0.925, 0.25, 0.6481], ["Se", "2e", 0.9415, 0.25, 0.0877], ["Se", "4f", 0.4799, 0.5128, 0.7823]], "relaxed_in": "r²SCAN+rVV10", "starting_structure": "a calculated one from the Alexandria database"}, "values": {"filled_shells": {"Tl 6s": {"electrons_per_atom": 1.9, "centre_eV": -4.47, "lower_mark_eV": -5.8, "upper_mark_eV": -1.4}, "Tl 6p": {"electrons_per_atom": 0.8, "centre_eV": null, "lower_mark_eV": null, "upper_mark_eV": -1.4}, "Ce 5d": {"electrons_per_atom": 2.0, "centre_eV": null, "lower_mark_eV": null, "upper_mark_eV": -1.3}, "Ce 4f": {"electrons_per_atom": 1.0, "centre_eV": -1.17, "lower_mark_eV": -2.3, "upper_mark_eV": -0.6}, "Al 3p": {"electrons_per_atom": 1.7, "centre_eV": null, "lower_mark_eV": null, "upper_mark_eV": -2.0}, "Se 4p": {"electrons_per_atom": 4.5, "centre_eV": -2.23, "lower_mark_eV": -4.5, "upper_mark_eV": -0.9}}, "shares_within_0.3_eV_of_the_valence_band_top_percent": {"Se 4p": 78, "Ce 4f": 16, "Ce 5d": 3, "Tl 6p": 1, "the rest": 2}, "shares_within_0.3_eV_of_the_conduction_band_bottom_percent": {"Ce 4f": 95, "Se 4p": 3, "Ce 5d": 1, "the rest": 1}, "shares_of_the_highest_filled_state_percent": {"Se 4p": 91, "Ce 5d": 4, "Ce 4f": 2, "Tl 6p": 1, "the rest": 2}, "shares_of_the_lowest_empty_state_percent": {"Ce 4f": 98, "Se 4p": 1}}, "ground_state": {"method": "r²SCAN+rVV10", "program": "our DFT code", "energy_above_hull_meV_per_atom": 87, "magnetic_order": "none"}, "notes_on_the_results": {"notes": ["Part of Tl 6p lies far down, among the s bands, which pull its lower mark down to −12.6 eV, and can pull its centre too, which comes out at −4.27 eV, so neither is given as a value.", "Part of Ce 5d lies far down, among the s bands, which pull its lower mark down to −11.4 eV, and can pull its centre too, which comes out at −3.40 eV, so neither is given as a value.", "Part of Al 3p lies far down, among the s bands, which pull its lower mark down to −12.5 eV, and can pull its centre too, which comes out at −6.07 eV, so neither is given as a value.", "The remaining notes are on the crystal's structure and ground state.", "In r²SCAN+rVV10, a gap as narrow as this crystal's is often half the real one, or less.", "Its Ce comes out tetravalent, with no moment, which is doubtful in a compound without N, O, F or Cl: in our tests Ce was trivalent in all 30 such compounds that had a gap and a measured structure, though most of their formulas ask for that. So the real crystal, if it exists, may have moments on Ce, and then a narrower gap or none, whatever the method's usual error."]}, "run_times": {"this_property": ["Our DFT code, r²SCAN+rVV10 single point with density of states (14 atoms, 100 k-points, 567-point k-mesh for the density of states): 74 s on 16 vCPUs (Intel Xeon)."]}}